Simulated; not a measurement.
{"material": "amorphous Al₆₂Y₁₅Zr₁₃La₁₀ oxide", "nominal_atomic_percent": {"Al": 24.17, "La": 3.9, "O": 61.01, "Y": 5.85, "Zr": 5.07}, "how_its_cells_were_made": "The learned potential PET-MAD-S 1.6 cooled 6 melts of about 100 atoms (starting temperature 2900 to 3600 K) at 64 to 78 K/ps, with its pressure corrected to DFT's, to 45% of their starting temperature, and then to 300 K in a few ps. VASP, in r²SCAN+rVV10 without spin, then relaxed each glass's atoms and volume at 0 K. Springs kept the hot anions from pairing. So fast a quench leaves more disorder than a real glass has, and the composition may really crystallise or unmix.", "cell": "Number 2 of 6. One cell's values scatter about the glass's.", "atoms_in_the_cell": {"Al": 24, "La": 4, "O": 61, "Y": 6, "Zr": 5}, "structure": {"method": "A learned potential's quench, last relaxed in r²SCAN+rVV10 by our DFT code.", "cubic_cell_side_angstrom": 10.861, "positions_angstrom": {"Al": [[9.06, 7.81, 1.21], [9.94, 2.25, 2.34], [7.39, 3.04, 3.98], [3.53, 3.56, 10.75], [7.38, 7.11, 9.4], [8.87, 5.11, 5.4], [10.84, 10.29, 2.49], [3.65, 4.75, 4.56], [8.2, 2.55, 7.09], [3.16, 1.91, 8.05], [5.48, 3.33, 8.22], [4.81, 6.38, 0.1], [7.85, 1.37, 0.24], [3.03, 4.9, 7.6], [7.4, 9.9, 2.82], [10.73, 5.42, 2.72], [7.13, 10.48, 7.74], [2.9, 6.77, 2.33], [9.05, 9.87, 9.53], [0.73, 9.11, 0.06], [3.12, 10.59, 10.31], [9.19, 4.53, 8.56], [5.5, 9.45, 5.1], [5.17, 8.8, 8.36]], "La": [[0.12, 1.94, 9.81], [0.79, 3.32, 6.0], [6.23, 6.32, 3.18], [9.44, 7.81, 6.57]], "O": [[0.38, 1.12, 1.92], [10.33, 4.3, 9.9], [5.74, 9.76, 6.87], [1.78, 3.24, 0.23], [8.46, 0.67, 9.64], [3.9, 10.23, 4.84], [3.51, 5.31, 10.56], [1.36, 5.99, 1.89], [7.14, 10.05, 4.59], [4.8, 4.93, 7.81], [5.4, 7.7, 4.98], [6.23, 5.73, 0.84], [8.71, 1.94, 3.53], [8.66, 9.55, 7.87], [6.33, 9.92, 9.24], [3.93, 3.12, 1.51], [4.34, 2.76, 9.45], [7.11, 7.35, 7.69], [4.75, 2.15, 7.11], [6.66, 2.62, 0.43], [5.34, 4.87, 5.1], [3.27, 1.03, 2.86], [3.6, 9.3, 9.19], [9.52, 6.13, 1.54], [2.34, 1.29, 6.5], [8.14, 5.59, 9.58], [0.16, 3.63, 2.63], [2.09, 9.93, 0.77], [1.19, 7.7, 10.06], [10.72, 10.2, 9.89], [7.63, 4.4, 2.93], [8.15, 3.49, 5.56], [7.76, 0.93, 6.68], [7.23, 0.09, 1.31], [1.05, 8.61, 7.04], [9.59, 5.36, 7.04], [2.69, 8.07, 3.42], [9.18, 10.37, 3.03], [2.73, 3.23, 4.18], [4.46, 0.0, 0.5], [10.04, 9.57, 5.36], [9.78, 2.86, 7.81], [10.28, 5.46, 4.42], [7.69, 6.37, 5.29], [7.59, 8.28, 2.06], [3.89, 5.57, 3.05], [1.93, 5.95, 8.42], [9.22, 2.39, 0.76], [8.48, 8.29, 10.36], [10.5, 8.85, 1.42], [4.22, 7.53, 7.47], [1.32, 10.17, 3.55], [2.36, 0.92, 9.31], [2.64, 5.12, 5.92], [2.15, 3.4, 8.0], [5.93, 2.1, 3.91], [5.67, 7.49, 9.83], [10.69, 1.29, 5.38], [5.45, 9.74, 2.72], [4.1, 7.59, 1.19], [7.23, 3.44, 8.22]], "Y": [[1.29, 10.35, 5.67], [4.11, 1.55, 5.07], [5.35, 1.51, 1.83], [7.96, 4.43, 0.68], [1.16, 5.49, 10.51], [5.87, 9.24, 0.49]], "Zr": [[2.31, 7.88, 8.29], [2.12, 2.58, 2.29], [8.97, 0.31, 4.97], [3.29, 9.76, 2.74], [5.76, 6.39, 6.45]]}}, "density": {"method": "The volume that VASP's r²SCAN+rVV10 gave after the learned potential's quench.", "known_error": "It was 4% from the measured density (root mean square) in 45 oxide glasses and dense films.", "g_per_cm3": 4.11}, "thermal_conductivity": {"method": "Calculated by the harmonic theory of Allen and Feldman, in r²SCAN+rVV10 without spin, by our plane-wave PAW DFT code. That relaxed the cell's atoms again at its volume, to 0.003 eV/Å, and found its force constants by perturbation theory, at 500 eV and Γ. They were interpolated to 4×4×4 wavevectors, with the long-ranged forces of the Born charges. A mode's diffusivity sums its couplings to the others by the heat flux, and we gave that sum's delta function a Gaussian's standard deviation of 1.3 meV, which is four spacings of the lower half of the modes. The modes have Bose–Einstein statistics, and the structure is frozen at every temperature. Anharmonicity, the long free paths of sound waves, any electrons' heat and a film's interfaces are left out.", "known_error": "It usually reads low, and it failed its check on films. For about 55 bulk oxide glasses at room temperature, it gave a median 0.8 of the measured value, and 0.65 to 1.1 for eight in ten. About a quarter of those were measured as diffusivities, which we multiplied by our own heat capacities. For 19 oxide and nitride films the median was 0.8 too, but that range was 0.5 to 1.6, and it predicted the changes between one laboratory's films no better than assuming none. In–Zn and In–Ga–Zn oxides read 0.45 to 0.75, and no oxide of Hf or Zr could be checked. Other temperatures are nearly unchecked, and the cold values can be much lower still, as Si₃N₄'s was at 100 K.", "cautions": ["Some of these results are doubtful; see the notes after them."], "at_300_k_w_per_m_k": 0.986, "along_x_y_and_z_at_300_k_w_per_m_k": [0.963, 0.958, 1.04], "by_temperature_w_per_m_k": {"100 K": 0.466, "150 K": 0.663, "200 K": 0.806, "250 K": 0.91, "300 K": 0.986, "400 K": 1.08, "500 K": 1.14, "600 K": 1.17}, "notes_on_the_results": {"cautions": ["In this cell, some interpolated modes away from Γ are imaginary, and are left out."]}}, "dielectric_response": {"method": "Perturbation theory in r²SCAN+rVV10 by our DFT code, on a shifted 2×2×2 mesh, with the ions' part from the harmonic modes at Γ. One soft mode can dominate that part in a cell.", "known_error": "These weren't themselves checked against measurements. In 356 oxide cells both constants were a median 2% above those of a method in VASP, whose static constant erred by about 25% against measured oxides. That one was 1.6 to 1.8 times too high for five of nine films with much La or Zr, and only 0.4 to 0.6 of the four highest measured constants, those of Nb₂O₅, SrTa₂O₆, LaLuO₃ and a bismuth borate.", "electronic_dielectric_constant": 3.3, "static_dielectric_constant": 14.6, "mean_born_charges_e": {"Al": 2.73, "La": 4.03, "O": -2.07, "Y": 3.6, "Zr": 4.59}}, "run_times": ["r²SCAN+rVV10 relaxation, perturbation theory with a field and Allen–Feldman sums in our DFT code (100 atoms): 437 s on 16 vCPUs (AMD EPYC)."]}